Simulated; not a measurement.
{"material": "amorphous SiO₂/largely crystalline HfO₂ with an oxide layer of 50% Hg and 50% Yb", "family": "dipole layers between amorphous silica and largely crystalline hafnia", "design": {"dopant": "Yb", "codopant": "Hg", "share": 50}, "added_cations_1e14_per_cm2": {"Hg": 3.63, "Yb": 3.63}, "method": "Learned potentials made this structure. NEP89 quenched the two films, and PET-MAD relaxed them, and then, with every mass set to 25 u, melted the middle of the stack at 5000 K, held it at 3200 K for 4.5 ps, cooled it to 1400 K in 9 ps and then to 100 K, and relaxed it. r²SCAN in VASP at 420 eV (PAW, Γ point, dipole correction) then relaxed it for up to 12 steps, towards 0.12 eV/Å. Atoms tagged 0 stayed where the potentials put them, and those tagged 2 moved as one body. A threshold shift is the vacuum step of a blank, which is the same stack with a layer of HfO₂, less this stack's. The learned potential is poor for open 4f shells, so it melted Lu in place of Yb, and only the DFT relaxation tells the two apart. There Yb is trivalent, with its 4f electrons held in the core, so their levels are left out of the gap. Our DFT code has no PAW file of Eu, Gd or Yb with 4f in the core, so VASP calculated these cells. The undoped ones are our DFT code's.", "check_against_measurements": "This method missed its check: for six elements, differences between mean shifts were 0.32 V off, where 0.25 was allowed and predicting no change gives 0.44. That supports a large change's direction, and not its size. The other quantities are unchecked. No measured shift was compared for Hg. No measured shift was compared for Yb.", "limits": "There is no silicon channel, gate metal or fixed charge, and the layer was put at the interface by hand. The potentials have no explicit long-range electrostatics. PET-MAD's energies favour large dipoles more than r²SCAN's do, so it probably exaggerates differences between layers. The slab's free faces can set its gap. The melt's height is fixed by an assumed volume for each oxide, which the added thickness mostly repeats.", "note": "This is one small glass. Its step scatters from glass to glass by 0.6 to 1.2 V, depending on the layer, so only the mean of many is a prediction. A state's shares are of its weight inside VASP's PAW spheres, and another division would give other shares.", "zero_of_the_shifts": "The blank only adds HfO₂ to HfO₂, which should shift nothing, yet its vacuum step lies 0.26 ± 0.05 V from that of the stack with no layer, for an unknown cause. So the zero of these shifts is unsure by about that much, and those from the blank were mostly more negative than the measured ones.", "left_out_of_the_mean_because": "the gap was under 0.2 eV", "r2SCAN": {"vacuum_step_hafnia_less_silica_eV": -1.512, "slab_gap_eV": 0.025, "highest_filled_state_shares": {"O": 0.91, "Si": 0.0, "Hf": 0.04, "Hg": 0.04, "Yb": 0.01}, "lowest_empty_state_shares": {"O": 0.92, "Si": 0.0, "Hf": 0.02, "Hg": 0.04, "Yb": 0.02}, "threshold_shift_V": 0.236, "largest_force_left_eV_per_angstrom": 0.277, "dopants": {"Hg": {"effective_coordination_number": 1.84, "oxygen_bond_angstrom": 2.123, "share_of_its_oxygens_on_Si": 0.33, "share_of_its_oxygens_on_Hf": 0.33}, "Yb": {"effective_coordination_number": 5.65, "oxygen_bond_angstrom": 2.215, "share_of_its_oxygens_on_Si": 0.45, "share_of_its_oxygens_on_Hf": 0.55}}, "Si_O_Si_bridges": 43, "oxygens_on_one_Si": 10, "O_O_bonds": 0}, "structure_from_the_learned_potentials": {"cell_angstrom": [10.5, 10.5, 29.0], "elements": "O O O O O O Si O Si Si Si O O O O O Si Si Si O O O O O O Si Si Si O O O Si O O O O Si O O O O Si O O O O Si Si O O Si Si O O Si O O O O O Si Si Si Si O O O Si O O O Si O O Hf O O Hf Hf Hf O O O Hf O O O O Hf O O O Hf O O Hf O O O O Hf O Hf O O Hf O O O O O O Hf Hf Hf O Hf Hf O O O Hf Hf O Hf O O O Hf O Hf O O O O O O O O Hf Hf O O Hf Hg Hg O Hg O Hg Yb O Yb O O O O O O O Yb Yb", "tags": "010001100100101110101101100111011110100001101111011100001100000110101010222211121121122122122121222111221222211122111111122211121211212121222211111111111111111111", "positions_angstrom": [[2.609, 7.785, 8.166], [1.235, 3.452, 12.732], [5.663, 5.964, 8.383], [4.306, 8.141, 6.218], [8.296, 1.01, 6.055], [8.484, 8.4, 11.805], [9.344, 8.587, 13.178], [8.242, 5.737, 7.378], [5.286, 4.387, 8.317], [8.877, 2.081, 10.72], [10.488, 8.053, 6.332], [6.395, 3.799, 7.308], [3.717, 0.64, 12.643], [2.153, 3.563, 5.598], [5.234, 3.671, 9.719], [1.223, 9.75, 9.393], [0.903, 4.746, 11.848], [8.825, 5.439, 5.892], [1.259, 8.171, 8.995], [3.838, 4.085, 7.655], [5.052, 0.731, 10.387], [6.188, 2.826, 14.748], [0.274, 1.742, 5.888], [7.313, 2.033, 10.301], [7.642, 4.838, 13.544], [6.728, 1.001, 6.385], [0.624, 3.317, 6.132], [8.434, 4.373, 12.222], [7.626, 7.102, 9.674], [9.746, 0.721, 10.645], [6.477, 1.127, 8.013], [5.921, 0.081, 9.185], [9.802, 5.13, 11.937], [7.103, 9.666, 9.826], [5.462, 2.742, 12.05], [6.797, 8.0, 7.402], [0.618, 3.345, 9.259], [1.538, 8.068, 5.814], [9.853, 0.628, 8.082], [2.889, 5.972, 6.143], [6.051, 10.086, 5.961], [7.35, 3.9, 14.821], [1.286, 1.863, 9.401], [4.785, 4.361, 5.238], [6.215, 0.317, 12.829], [1.266, 4.425, 10.263], [5.073, 1.148, 11.995], [0.313, 0.56, 9.392], [9.567, 6.902, 5.594], [9.565, 3.17, 9.737], [1.476, 7.597, 11.846], [7.227, 8.297, 10.768], [9.976, 4.324, 5.562], [4.895, 9.647, 8.283], [7.15, 6.618, 8.195], [6.222, 2.207, 5.401], [1.984, 7.191, 18.177], [0.958, 7.343, 10.318], [7.487, 4.775, 5.129], [0.604, 3.731, 7.687], [3.409, 4.463, 6.121], [5.507, 8.925, 6.964], [6.265, 3.812, 5.687], [6.327, 3.255, 10.789], [3.64, 8.81, 14.813], [0.049, 7.833, 7.984], [9.144, 7.612, 14.438], [2.859, 7.511, 6.583], [5.883, 8.114, 11.607], [9.984, 9.557, 5.983], [9.024, 10.035, 13.905], [9.77, 0.587, 6.476], [8.905, 3.562, 21.857], [1.912, 8.813, 21.864], [7.155, 10.227, 22.342], [3.655, 1.167, 23.871], [7.299, 4.516, 11.064], [3.634, 0.736, 18.684], [1.89, 3.272, 19.754], [5.407, 2.314, 23.445], [0.162, 7.44, 20.02], [0.188, 4.707, 20.171], [3.66, 8.858, 23.822], [0.272, 0.665, 18.38], [7.261, 2.186, 19.386], [1.908, 6.092, 22.054], [7.158, 6.418, 23.866], [8.847, 10.107, 18.289], [7.157, 4.977, 22.341], [1.908, 3.564, 21.86], [2.022, 4.671, 18.351], [5.41, 3.56, 21.858], [3.656, 10.226, 22.346], [7.208, 7.46, 19.718], [8.907, 8.811, 21.86], [9.404, 3.888, 16.585], [0.158, 6.418, 23.869], [5.405, 0.84, 22.057], [7.157, 1.168, 23.867], [0.213, 10.198, 16.449], [0.284, 6.022, 18.422], [0.149, 2.142, 19.989], [8.906, 2.315, 23.442], [3.658, 3.609, 23.816], [5.229, 4.692, 18.147], [1.909, 7.562, 23.446], [1.907, 0.841, 22.056], [0.156, 1.169, 23.869], [3.659, 6.416, 23.867], [5.268, 9.921, 18.211], [3.635, 7.422, 20.164], [3.729, 4.699, 20.278], [0.157, 10.228, 22.345], [3.657, 4.977, 22.34], [8.934, 8.567, 19.667], [7.069, 7.834, 16.545], [5.492, 3.403, 19.651], [3.62, 5.974, 18.712], [8.9, 4.813, 18.358], [0.198, 9.967, 20.124], [3.726, 2.208, 20.032], [5.408, 7.564, 23.442], [1.907, 2.314, 23.444], [0.156, 8.859, 23.82], [5.428, 8.523, 19.738], [3.687, 9.966, 20.265], [7.122, 4.578, 20.248], [8.907, 0.838, 22.054], [1.903, 8.536, 19.768], [5.405, 8.812, 21.858], [6.977, 0.549, 18.173], [7.058, 9.977, 20.131], [5.408, 6.089, 22.052], [1.974, 1.89, 18.165], [7.154, 8.86, 23.817], [5.1, 7.235, 18.139], [7.157, 3.611, 23.818], [5.211, 1.933, 17.9], [0.154, 3.61, 23.816], [0.157, 4.978, 22.342], [8.908, 7.564, 23.445], [8.908, 6.09, 22.055], [2.063, 9.919, 18.297], [8.948, 3.342, 19.752], [4.271, 2.806, 16.103], [2.617, 3.211, 14.195], [8.762, 2.718, 12.243], [5.3, 8.378, 15.872], [8.717, 2.925, 14.924], [1.894, 9.46, 15.638], [8.872, 8.933, 16.081], [0.238, 5.241, 16.524], [4.423, 9.085, 12.766], [7.339, 0.248, 16.195], [1.658, 6.061, 12.399], [7.527, 4.764, 16.183], [0.416, 8.474, 12.705], [9.281, 7.453, 17.9], [9.519, 2.295, 17.778], [2.866, 8.323, 11.802], [7.073, 6.181, 17.935], [7.628, 1.058, 14.243]]}, "structure_after_r2SCAN": {"cell_angstrom": [10.5, 10.5, 29.0], "elements": "O O O O O O Si O Si Si Si O O O O O Si Si Si O O O O O O Si Si Si O O O Si O O O O Si O O O O Si O O O O Si Si O O Si Si O O Si O O O O O Si Si Si Si O O O Si O O O Si O O Hf O O Hf Hf Hf O O O Hf O O O O Hf O O O Hf O O Hf O O O O Hf O Hf O O Hf O O O O O O Hf Hf Hf O Hf Hf O O O Hf Hf O Hf O O O Hf O Hf O O O O O O O O Hf Hf O O Hf Hg Hg O Hg O Hg Yb O Yb O O O O O O O Yb Yb", "tags": "010001100100101110101101100111011110100001101111011100001100000110101010222211121121122122122121222111221222211122111111122211121211212121222211111111111111111111", "positions_angstrom": [[2.609, 7.785, 8.166], [1.47, 3.297, 12.705], [5.663, 5.964, 8.383], [4.306, 8.141, 6.218], [8.296, 1.01, 6.055], [8.714, 8.367, 11.714], [9.57, 8.461, 13.085], [8.242, 5.737, 7.378], [5.286, 4.387, 8.317], [8.952, 2.053, 10.692], [10.488, 8.053, 6.332], [6.395, 3.799, 7.308], [3.986, 0.626, 12.783], [2.153, 3.563, 5.598], [5.317, 3.715, 9.755], [1.213, 9.689, 9.434], [1.139, 4.592, 11.831], [8.825, 5.439, 5.892], [1.266, 8.129, 8.992], [3.838, 4.085, 7.655], [5.187, 0.62, 10.479], [6.711, 2.688, 14.832], [0.274, 1.742, 5.888], [7.393, 2.066, 10.263], [7.947, 4.785, 13.607], [6.728, 1.001, 6.385], [0.624, 3.317, 6.132], [8.633, 4.325, 12.226], [7.721, 7.06, 9.652], [9.792, 0.679, 10.633], [6.477, 1.127, 8.013], [5.978, 0.043, 9.167], [10.041, 5.02, 11.967], [7.184, 9.626, 9.795], [5.632, 2.722, 12.079], [6.797, 8.0, 7.402], [0.716, 3.298, 9.229], [1.538, 8.068, 5.814], [9.853, 0.628, 8.082], [2.889, 5.972, 6.143], [6.051, 10.086, 5.961], [7.863, 3.785, 14.866], [1.342, 1.795, 9.334], [4.785, 4.361, 5.238], [6.502, 0.28, 12.836], [1.45, 4.318, 10.239], [5.332, 1.123, 12.049], [0.338, 0.517, 9.364], [9.567, 6.902, 5.594], [9.68, 3.162, 9.777], [1.709, 7.414, 11.8], [7.414, 8.268, 10.712], [9.976, 4.324, 5.562], [4.895, 9.647, 8.283], [7.15, 6.618, 8.195], [6.222, 2.207, 5.401], [2.671, 7.021, 18.1], [1.088, 7.25, 10.314], [7.487, 4.775, 5.129], [0.604, 3.731, 7.687], [3.409, 4.463, 6.121], [5.507, 8.925, 6.964], [6.265, 3.812, 5.687], [6.443, 3.3, 10.794], [4.246, 8.576, 14.765], [0.049, 7.833, 7.984], [9.351, 7.449, 14.359], [2.859, 7.511, 6.583], [6.133, 8.017, 11.646], [9.984, 9.557, 5.983], [9.375, 9.879, 13.864], [9.77, 0.587, 6.476], [9.591, 3.352, 21.775], [2.598, 8.603, 21.782], [7.841, 10.017, 22.261], [4.341, 0.957, 23.789], [7.448, 4.528, 11.124], [4.309, 0.561, 18.653], [2.569, 3.106, 19.693], [6.093, 2.104, 23.363], [0.845, 7.251, 19.931], [0.878, 4.516, 20.082], [4.346, 8.648, 23.74], [0.94, 0.509, 18.33], [7.946, 2.033, 19.321], [2.594, 5.881, 21.973], [7.844, 6.208, 23.785], [9.499, 9.964, 18.218], [7.843, 4.767, 22.259], [2.594, 3.353, 21.778], [2.699, 4.507, 18.267], [6.096, 3.35, 21.776], [4.342, 10.016, 22.264], [7.901, 7.321, 19.632], [9.593, 8.601, 21.779], [10.048, 3.737, 16.501], [0.844, 6.208, 23.787], [6.091, 0.63, 21.975], [7.843, 0.958, 23.785], [0.842, 10.082, 16.382], [0.963, 5.872, 18.335], [0.802, 1.955, 19.915], [9.592, 2.105, 23.36], [4.344, 3.399, 23.734], [5.903, 4.52, 18.115], [2.595, 7.352, 23.365], [2.593, 0.631, 21.974], [0.842, 0.959, 23.787], [4.345, 6.206, 23.785], [5.937, 9.744, 18.146], [4.33, 7.222, 20.062], [4.383, 4.501, 20.185], [0.843, 10.018, 22.263], [4.343, 4.767, 22.259], [9.621, 8.407, 19.597], [7.741, 7.613, 16.487], [6.15, 3.205, 19.604], [4.292, 5.792, 18.632], [9.616, 4.657, 18.277], [0.872, 9.774, 20.034], [4.391, 2.017, 19.994], [6.094, 7.353, 23.361], [2.593, 2.104, 23.363], [0.842, 8.649, 23.738], [6.117, 8.36, 19.676], [4.363, 9.755, 20.186], [7.788, 4.418, 20.135], [9.593, 0.628, 21.972], [2.596, 8.35, 19.693], [6.091, 8.602, 21.776], [7.616, 0.401, 18.156], [7.721, 9.81, 20.053], [6.094, 5.879, 21.97], [2.641, 1.715, 18.14], [7.84, 8.65, 23.735], [5.8, 7.069, 18.056], [7.843, 3.401, 23.737], [5.862, 1.769, 17.879], [0.84, 3.4, 23.734], [0.843, 4.768, 22.26], [9.594, 7.353, 23.364], [9.594, 5.88, 21.973], [2.732, 9.752, 18.224], [9.63, 3.192, 19.681], [4.722, 2.652, 16.047], [2.949, 2.966, 14.124], [8.862, 2.648, 12.241], [5.948, 8.124, 15.784], [9.229, 2.817, 14.853], [2.546, 9.29, 15.648], [9.484, 8.914, 16.089], [0.898, 5.074, 16.426], [4.678, 9.032, 12.696], [7.962, 0.116, 16.172], [1.952, 5.903, 12.337], [8.143, 4.612, 16.217], [0.648, 8.203, 12.751], [10.008, 7.358, 17.804], [10.221, 2.16, 17.685], [3.05, 8.244, 11.814], [7.727, 5.914, 17.978], [8.028, 0.966, 14.204]]}, "run_times": ["melt and quench of 2 cells with the learned potential PET-MAD, 64 runs (162 atoms): 2,066 to 5,110 s each on 4 vCPUs (AMD EPYC, Intel Xeon).", "r²SCAN relaxation in VASP, 114 runs (162 atoms): 1,235 to 19,064 s each on 16 vCPUs (AMD EPYC, Intel Xeon).", "HSE06 single point in VASP, 3 runs (162 atoms): 1,603 to 1,974 s each on 16 vCPUs (AMD EPYC)."]}